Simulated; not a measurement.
{"formula": "SrTe3O8", "space_group": "P4_2/m", "property": "Bader charges", "method": {"name": "r²SCAN, with Bader's analysis of the density", "program": "our DFT code", "known_error": "In our tests on over 100 crystals, our DFT code's and VASP's mean charges of an element differed by 0.01 e in the median, and by about 0.3 e at most, in perchlorates, where our DFT code's match a calculation with all the electrons."}, "notes": ["Sites are numbered by element in the order of the structure's list, and are given only where an element's atoms differ by 0.05 e or more.", "A Bader charge is not an oxidation state: in a salt it's usually smaller, and in an alloy it also counts how the atoms share the space.", "Our own script averages the atoms' charges, and gives any maximum of the density on a bond between two like atoms of a non-metal or metalloid to those atoms.", "The values leave out spin–orbit coupling.", "The remaining notes are on the crystal's structure and ground state.", "The gap in r²SCAN is typically 20 to 30% too narrow, by our tests."], "values": {"mean_charges_e": {"Sr": 1.67, "Te": 2.79, "O": -1.26}, "charges_of_unlike_sites_e": {"Te1": 3.43, "Te2": 2.47}, "mean_basin_volumes_Å3": {"Sr": 16.1, "Te": 13.4, "O": 12.9}}, "structure": {"cell": {"a": 6.87, "c": 6.776}, "sites": [["Sr", "2e", 0, 0, 0.25], ["Te", "2c", 0, 0.5, 0], ["Te", "4j", 0.436, 0.2169, 0], ["O", "4j", 0.119, 0.2453, 0], ["O", "4j", 0.3231, 0.9541, 0], ["O", "8k", 0.1852, 0.5901, 0.1947]], "relaxed_in": "r²SCAN", "starting_structure": "a measured one from the Crystallography Open Database"}, "ground_state": {"method": "r²SCAN", "program": "our DFT code", "energy_above_hull_meV_per_atom": 0, "magnetic_order": "none"}, "run_times": {"this_property": ["Our DFT code, r²SCAN single point with Bader charges (24 atoms, 128 k-points): 13 s on 16 vCPUs (AMD EPYC)."]}}